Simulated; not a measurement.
{"formula": "HfNi2Si2", "space_group": "I4/mmm", "property": "surface energy and work function", "of": {"face": "(0 0 1)", "terminations": ["Hf, with Si at 1.15 Å beneath it as cut", "Si, with 2 Ni at 1.25 Å beneath it as cut"]}, "method": {"name": "r²SCAN on a slab", "program": "dft", "known_error": "In our r²SCAN tests, work functions were 0.2 eV too low on average and up to 0.7 (37 faces of 16 crystals), and five elements' mean surface energies within 21% of measurement; compounds' are untested."}, "notes": ["The slab has no spin, so any moment that Ni would take up at the face is left out.", "The surface stress is rough: in our test on one face of a metal, it went from 0.8 to 1.9 N/m with the mesh and the thickness.", "The cut breaks 28.8 Hf–Ni (3.04 Å), 28.8 Hf–Si (2.88 Å) and 7.2 Si–Si (2.30 Å) bonds per nm², for the two new faces together.", "The slab's two sides differ, so its energy and stress are their means, and any pair of numbers is in the order of the terminations.", "The slab is bare and stoichiometric. A learned potential (PET-OMat) chose its cut and starting positions, from which r²SCAN relaxed it, with its middle held. A reconstruction may have been missed, and no other thickness was tried.", "The values leave out spin–orbit coupling."], "values": {"mean_surface_energy_J_per_m2": 2.28, "work_function_eV": [2.96, 4.46], "mean_tensile_surface_stress_averaged_over_directions_N_per_m": -0.6, "outer_atoms_move_out_from_slab_middle_A": [{"Hf": -0.47}, {"Si": -0.04}]}, "structure": {"cell": {"a": 3.727, "c": 9.607}, "sites": [["Hf", "2a", 0, 0, 0], ["Ni", "4d", 0, 0.5, 0.25], ["Si", "4e", 0, 0, 0.3802]], "relaxed_in": "r²SCAN", "starting_structure": "a calculated one from the Materials Project", "slab": {"atoms": 15, "thickness_A": 14.4, "surface_cell": {"a": 3.73, "b": 3.73, "gamma": 90.0}}}, "ground_state": {"method": "r²SCAN", "program": "dft", "energy_above_hull_meV_per_atom": 0, "magnetic_order": "none"}, "notes_on_the_results": {"notes": ["Another cut of this face gives 2.33 J/m²."]}, "run_times": {"this_property": ["The learned potential PET-OMat, first guess at the structure, which DFT may not use (5 atoms): 7 s on 4 vCPUs (Intel Xeon).", "The learned potential PET-OMat, screening and relaxations of candidate slabs, 3 runs (at most 112 atoms): from 28 s (1 face) to 98 s (13 faces) on 16 vCPUs, summing to 2.6 min.", "r²SCAN relaxation in a fixed cell, 5 runs (cell with vacuum, 5 steps): from 16 s (15 atoms, 100 k-points) to 96 s (50 atoms, 40 k-points) on 16 vCPUs (AMD EPYC), summing to 4.4 min.", "r²SCAN single point, 5 runs: from 33 s (10 atoms, 1,680 k-points) to 1.8 min (50 atoms, 90 k-points, cell with vacuum) on 16 vCPUs (AMD EPYC), summing to 5.8 min.", "r²SCAN single point, 5 runs: from 43 s (5 atoms, 3,150 k-points) to 93 s (10 atoms, 1,710 k-points) on 4 vCPUs, summing to 5.9 min.", "Together these used 3.8 vCPU-hours.", "These runs were for 5 cuts of its faces together."]}}